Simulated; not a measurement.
{"material": "Si₀.₃₁₂₅Ge₀.₆₈₇₅/Si₀.₉₃₇₅Sn₀.₀₆₂₅ on Si₀.₂₅Ge₀.₇₅(001)", "family": "junctions of silicon, germanium and tin", "design": {"substrate": "Si0.25Ge0.75", "face": "001", "first": "Si0.3125Ge0.6875", "second": "Si0.9375Sn0.0625"}, "junction": "Si₀.₃₁₂₅Ge₀.₆₈₇₅/Si₀.₉₃₇₅Sn₀.₀₆₂₅ on Si₀.₂₅Ge₀.₇₅(001)", "substrate": "Si0.25Ge0.75", "face": "001", "method": "VASP. Each layer is strained to the substrate's lattice and relaxed in r²SCAN+rVV10. Its band edges are HSE06's, plus the shift that spin–orbit coupling gives the valence edge in r²SCAN. A superlattice of the two, relaxed in r²SCAN, lines them up. An alloy's conduction edge is the centre of its lowest unfolded valley. Its valence edge comes from the centre of its cell's three top levels, split again by the standard three-band formula, with its parents' calculated splitting under this strain and the cell's own strength of spin–orbit coupling.", "check_against_measurements": {"summary": "Against 19 measured junctions on (001), the barrier for holes missed by 0.10 eV on average, which passed narrowly. Most were measured by only one laboratory each, 17 have pure silicon as one side, and only three differ in tin, by up to 10%. The four barriers for electrons all join silicon to alloys with at most 35% germanium, so those in germanium-rich or tin alloys are unchecked, as are junctions of germanium with its tin alloys, the (110) face and the gaps.", "properties": {"barrier for holes": {"bar": "met", "least_change_taken_as_resolved": "0.2 eV"}, "barrier for electrons": {"bar": "missed, with only four measured junctions against the six needed, though those were 0.05 eV off on average", "least_change_taken_as_resolved": "0.2 eV"}}}, "limits": "The atoms are at rest and the interfaces abrupt. Each layer is taken as coherent and uniform, whether or not it could be grown so. This method's gaps are mostly too small, by up to about 0.3 eV in cubic III–V compounds, 0.5 in cubic II–VI ones and 0.9 in ZnO, so it can close a narrow gap that is really open. Against the centre of the top levels in cells of 256 atoms, in r²SCAN without spin–orbit coupling, an alloy's valence edge was mostly within 0.04 eV, but up to 0.12 too low in alloys of very unlike anions, whose highest, partly localised level lay up to 0.18 above it. The small cell also mixes the valleys, so the conduction edge can lie 0.3 eV above the cell's lowest level, and is then uncertain by about 0.1.", "definition": "A barrier is the step in energy that a carrier meets in passing from the first layer into the second, as the mean of the superlattice's two interfaces. For electrons it is the second layer's conduction edge less the first's, and for holes the first layer's valence edge less the second's.", "barriers_eV": {"HSE06": {"electrons": -0.488, "holes": 0.238}, "HSE06 with spin–orbit coupling": {"electrons": -0.488, "holes": 0.29}}, "alignment_as_calculated": "of type II, with electrons in the second layer and holes in the first, whose edges lie 0.41 eV apart", "first_layer": {"material": "Si0.3125Ge0.6875", "cell": "one special quasirandom structure of 32 atoms", "unstrained_a_by_Vegards_law_A": 5.582, "mean_strain_in_plane_percent": 0.25, "strain_along_growth_axis_percent": -0.38, "mean_tensile_stress_in_plane_GPa": 0.6, "mean_bond_lengths_A": {"Ge–Ge": 2.442, "Si–Ge": 2.404, "Si–Si": 2.367}, "band_gap_eV": {"HSE06": 0.964, "HSE06 with spin–orbit coupling": 0.902}, "HSE06_valleys_above_conduction_edge_eV": {"Δ": [0.09, 0.09, 0.0], "X": [0.19, 0.19, 0.09], "L": [0.2, 0.21, 0.21, 0.21], "Γ": [0.89]}, "splitting_of_top_two_valence_bands_from_its_parents_under_this_strain_eV": 0.023, "small_cells_own_highest_level_above_the_valence_edge_eV": 0.001, "structure_before_relaxing": {"cell_A": [[7.914, 0.0, 0.0], [0.0, 7.914, 0.0], [0.0, 0.0, 11.138]], "symbols": ["Si", "Si", "Ge", "Ge", "Si", "Ge", "Si", "Si", "Si", "Ge", "Ge", "Ge", "Ge", "Ge", "Si", "Ge", "Ge", "Ge", "Ge", "Si", "Ge", "Ge", "Ge", "Ge", "Ge", "Ge", "Ge", "Ge", "Ge", "Ge", "Si", "Si"], "positions_A": [[0.0, 0.0, 0.696], [1.978, 0.0, 2.088], [1.978, 1.978, 3.481], [0.0, 1.978, 4.873], [0.0, 0.0, 6.265], [1.978, 0.0, 7.657], [1.978, 1.978, 9.049], [0.0, 1.978, 10.442], [0.0, 3.957, 0.696], [1.978, 3.957, 2.088], [1.978, 5.935, 3.481], [0.0, 5.935, 4.873], [0.0, 3.957, 6.265], [1.978, 3.957, 7.657], [1.978, 5.935, 9.049], [0.0, 5.935, 10.442], [3.957, 0.0, 0.696], [5.935, 0.0, 2.088], [5.935, 1.978, 3.481], [3.957, 1.978, 4.873], [3.957, 0.0, 6.265], [5.935, 0.0, 7.657], [5.935, 1.978, 9.049], [3.957, 1.978, 10.442], [3.957, 3.957, 0.696], [5.935, 3.957, 2.088], [5.935, 5.935, 3.481], [3.957, 5.935, 4.873], [3.957, 3.957, 6.265], [5.935, 3.957, 7.657], [5.935, 5.935, 9.049], [3.957, 5.935, 10.442]]}, "structure_after_relaxing": {"cell_A": [[7.914, 0.0, 0.0], [0.0, 7.914, 0.0], [0.0, 0.0, 11.121]], "symbols": ["Si", "Si", "Ge", "Ge", "Si", "Ge", "Si", "Si", "Si", "Ge", "Ge", "Ge", "Ge", "Ge", "Si", "Ge", "Ge", "Ge", "Ge", "Si", "Ge", "Ge", "Ge", "Ge", "Ge", "Ge", "Ge", "Ge", "Ge", "Ge", "Si", "Si"], "positions_A": [[0.03, 0.025, 0.684], [1.957, 0.001, 2.053], [1.997, 1.948, 3.464], [0.004, 1.949, 4.895], [0.004, -0.007, 6.28], [1.951, 0.003, 7.679], [1.944, 1.974, 9.062], [0.03, 1.975, 10.452], [0.006, 3.932, 0.664], [1.952, 3.956, 2.058], [1.962, 5.966, 3.44], [0.009, 5.967, 4.888], [0.008, 3.966, 6.275], [1.978, 3.954, 7.702], [1.996, 5.939, 9.056], [0.005, 5.939, 10.432], [3.927, -0.03, 0.678], [5.959, 0.006, 2.047], [5.916, 1.974, 3.487], [3.952, 1.974, 4.86], [3.952, 0.026, 6.257], [5.961, -0.024, 7.656], [5.972, 1.97, 9.068], [3.928, 1.969, 10.404], [3.953, 3.986, 0.656], [5.963, 3.951, 2.052], [5.952, 5.94, 3.463], [3.948, 5.94, 4.851], [3.947, 3.931, 6.25], [5.933, 3.98, 7.678], [5.918, 5.944, 9.061], [3.953, 5.944, 10.384]]}}, "second_layer": {"material": "Si0.9375Sn0.0625", "cell": "one special quasirandom structure of 32 atoms", "unstrained_a_by_Vegards_law_A": 5.5, "mean_strain_in_plane_percent": 1.75, "strain_along_growth_axis_percent": -1.39, "mean_tensile_stress_in_plane_GPa": 2.9, "mean_bond_lengths_A": {"Si–Si": 2.38, "Si–Sn": 2.541}, "band_gap_eV": {"HSE06": 0.714, "HSE06 with spin–orbit coupling": 0.704}, "HSE06_valleys_above_conduction_edge_eV": {"Δ": [0.32, 0.32, 0.0], "X": [0.44, 0.41, 0.14], "L": [0.98, 1.0, 1.0, 0.98], "Γ": [2.12]}, "splitting_of_top_two_valence_bands_from_its_parents_under_this_strain_eV": 0.193, "small_cells_own_highest_level_above_the_valence_edge_eV": -0.025, "structure_before_relaxing": {"cell_A": [[7.914, 0.0, 0.0], [0.0, 7.914, 0.0], [0.0, 0.0, 10.823]], "symbols": ["Si", "Si", "Si", "Si", "Si", "Si", "Si", "Si", "Si", "Si", "Si", "Si", "Si", "Si", "Si", "Si", "Si", "Si", "Si", "Si", "Si", "Sn", "Si", "Si", "Si", "Si", "Si", "Si", "Si", "Si", "Si", "Sn"], "positions_A": [[0.0, 0.0, 0.676], [1.978, 0.0, 2.029], [1.978, 1.978, 3.382], [0.0, 1.978, 4.735], [0.0, 0.0, 6.088], [1.978, 0.0, 7.44], [1.978, 1.978, 8.793], [0.0, 1.978, 10.146], [0.0, 3.957, 0.676], [1.978, 3.957, 2.029], [1.978, 5.935, 3.382], [0.0, 5.935, 4.735], [0.0, 3.957, 6.088], [1.978, 3.957, 7.44], [1.978, 5.935, 8.793], [0.0, 5.935, 10.146], [3.957, 0.0, 0.676], [5.935, 0.0, 2.029], [5.935, 1.978, 3.382], [3.957, 1.978, 4.735], [3.957, 0.0, 6.088], [5.935, 0.0, 7.44], [5.935, 1.978, 8.793], [3.957, 1.978, 10.146], [3.957, 3.957, 0.676], [5.935, 3.957, 2.029], [5.935, 5.935, 3.382], [3.957, 5.935, 4.735], [3.957, 3.957, 6.088], [5.935, 3.957, 7.44], [5.935, 5.935, 8.793], [3.957, 5.935, 10.146]]}, "structure_after_relaxing": {"cell_A": [[7.914, 0.0, 0.0], [0.0, 7.914, 0.0], [0.0, 0.0, 10.847]], "symbols": ["Si", "Si", "Si", "Si", "Si", "Si", "Si", "Si", "Si", "Si", "Si", "Si", "Si", "Si", "Si", "Si", "Si", "Si", "Si", "Si", "Si", "Sn", "Si", "Si", "Si", "Si", "Si", "Si", "Si", "Si", "Si", "Sn"], "positions_A": [[0.0, 0.004, 0.677], [1.964, 0.021, 2.057], [1.959, 1.998, 3.39], [0.018, 1.993, 4.716], [0.111, 0.015, 5.976], [1.954, 0.019, 7.422], [1.972, 1.985, 8.813], [0.015, 1.999, 10.198], [0.023, 3.954, 0.707], [1.964, 3.939, 2.063], [1.979, 5.917, 3.362], [0.019, 5.917, 4.713], [0.003, 3.934, 6.073], [1.958, 3.942, 7.428], [1.863, 5.936, 8.711], [0.026, 5.914, 10.193], [3.959, 0.118, 0.771], [5.952, 0.021, 2.06], [5.953, 1.978, 3.417], [3.936, 1.993, 4.722], [3.839, -0.002, 6.008], [5.951, 0.018, 7.434], [5.935, 2.094, 8.914], [3.938, 2.003, 10.203], [3.942, 3.846, 0.803], [5.954, 3.938, 2.066], [5.933, 5.938, 3.39], [3.936, 5.919, 4.719], [3.953, 3.957, 6.102], [5.957, 3.931, 7.433], [6.06, 5.811, 8.813], [3.939, 5.92, 10.192]]}}, "superlattice_before_relaxing": {"cell_A": [[7.914, 0.0, 0.0], [0.0, 7.914, 0.0], [0.0, 0.0, 32.952]], "symbols": ["Si", "Si", "Ge", "Ge", "Si", "Ge", "Si", "Si", "Si", "Ge", "Ge", "Ge", "Ge", "Ge", "Si", "Ge", "Ge", "Ge", "Ge", "Si", "Ge", "Ge", "Ge", "Ge", "Ge", "Ge", "Ge", "Ge", "Ge", "Ge", "Si", "Si", "Si", "Si", "Ge", "Ge", "Si", "Ge", "Ge", "Ge", "Ge", "Ge", "Ge", "Si", "Ge", "Ge", "Ge", "Ge", "Si", "Si", "Si", "Si", "Si", "Si", "Si", "Si", "Si", "Si", "Si", "Si", "Si", "Si", "Si", "Si", "Si", "Si", "Si", "Si", "Si", "Sn", "Si", "Si", "Si", "Si", "Si", "Si", "Si", "Si", "Si", "Sn", "Si", "Si", "Si", "Si", "Si", "Si", "Si", "Si", "Si", "Si", "Si", "Si", "Si", "Si", "Si", "Si"], "positions_A": [[0.03, 0.025, 0.684], [1.957, 0.001, 2.053], [1.997, 1.948, 3.464], [0.004, 1.949, 4.895], [0.004, 7.907, 6.28], [1.951, 0.003, 7.679], [1.944, 1.974, 9.062], [0.03, 1.975, 10.452], [0.006, 3.932, 0.664], [1.952, 3.956, 2.058], [1.962, 5.966, 3.44], [0.009, 5.967, 4.888], [0.008, 3.966, 6.275], [1.978, 3.954, 7.702], [1.996, 5.939, 9.056], [0.005, 5.939, 10.432], [3.927, 7.884, 0.678], [5.959, 0.006, 2.047], [5.916, 1.974, 3.487], [3.952, 1.974, 4.86], [3.952, 0.026, 6.257], [5.961, 7.89, 7.656], [5.972, 1.97, 9.068], [3.928, 1.969, 10.404], [3.953, 3.986, 0.656], [5.963, 3.951, 2.052], [5.952, 5.94, 3.463], [3.948, 5.94, 4.851], [3.947, 3.931, 6.25], [5.933, 3.98, 7.678], [5.918, 5.944, 9.061], [3.953, 5.944, 10.384], [0.03, 0.025, 11.805], [1.957, 0.001, 13.174], [1.997, 1.948, 14.585], [0.004, 1.949, 16.016], [0.006, 3.932, 11.785], [1.952, 3.956, 13.179], [1.962, 5.966, 14.561], [0.009, 5.967, 16.009], [3.927, 7.884, 11.8], [5.959, 0.006, 13.168], [5.916, 1.974, 14.609], [3.952, 1.974, 15.981], [3.953, 3.986, 11.777], [5.963, 3.951, 13.173], [5.952, 5.94, 14.584], [3.948, 5.94, 15.972], [0.0, 0.004, 17.359], [1.964, 0.021, 18.739], [1.959, 1.998, 20.071], [0.018, 1.993, 21.398], [0.111, 0.015, 22.658], [1.954, 0.019, 24.104], [1.972, 1.985, 25.495], [0.015, 1.999, 26.879], [0.023, 3.954, 17.388], [1.964, 3.939, 18.745], [1.979, 5.917, 20.044], [0.019, 5.917, 21.395], [0.003, 3.934, 22.754], [1.958, 3.942, 24.11], [1.863, 5.936, 25.393], [0.026, 5.914, 26.875], [3.959, 0.118, 17.452], [5.952, 0.021, 18.742], [5.953, 1.978, 20.099], [3.936, 1.993, 21.404], [3.839, 7.912, 22.69], [5.951, 0.018, 24.116], [5.935, 2.094, 25.596], [3.938, 2.003, 26.885], [3.942, 3.846, 17.485], [5.954, 3.938, 18.748], [5.933, 5.938, 20.071], [3.936, 5.919, 21.4], [3.953, 3.957, 22.784], [5.957, 3.931, 24.115], [6.06, 5.811, 25.495], [3.939, 5.92, 26.873], [0.0, 0.004, 28.206], [1.964, 0.021, 29.585], [1.959, 1.998, 30.918], [0.018, 1.993, 32.244], [0.023, 3.954, 28.235], [1.964, 3.939, 29.591], [1.979, 5.917, 30.89], [0.019, 5.917, 32.241], [3.959, 0.118, 28.299], [5.952, 0.021, 29.589], [5.953, 1.978, 30.945], [3.936, 1.993, 32.25], [3.942, 3.846, 28.331], [5.954, 3.938, 29.594], [5.933, 5.938, 30.918], [3.936, 5.919, 32.247]]}, "superlattice_after_relaxing": {"cell_A": [[7.914, 0.0, 0.0], [0.0, 7.914, 0.0], [0.0, 0.0, 32.952]], "symbols": ["Si", "Si", "Ge", "Ge", "Si", "Ge", "Si", "Si", "Si", "Ge", "Ge", "Ge", "Ge", "Ge", "Si", "Ge", "Ge", "Ge", "Ge", "Si", "Ge", "Ge", "Ge", "Ge", "Ge", "Ge", "Ge", "Ge", "Ge", "Ge", "Si", "Si", "Si", "Si", "Ge", "Ge", "Si", "Ge", "Ge", "Ge", "Ge", "Ge", "Ge", "Si", "Ge", "Ge", "Ge", "Ge", "Si", "Si", "Si", "Si", "Si", "Si", "Si", "Si", "Si", "Si", "Si", "Si", "Si", "Si", "Si", "Si", "Si", "Si", "Si", "Si", "Si", "Sn", "Si", "Si", "Si", "Si", "Si", "Si", "Si", "Si", "Si", "Sn", "Si", "Si", "Si", "Si", "Si", "Si", "Si", "Si", "Si", "Si", "Si", "Si", "Si", "Si", "Si", "Si"], "positions_A": [[0.021, -0.003, 0.675], [1.963, 0.005, 2.028], [1.993, 1.948, 3.45], [0.004, 1.949, 4.893], [0.006, 7.905, 6.28], [1.95, 0.004, 7.688], [1.941, 1.973, 9.077], [0.033, 1.975, 10.474], [-0.0, 3.962, 0.642], [1.956, 3.954, 2.031], [1.974, 5.967, 3.419], [0.014, 5.968, 4.874], [0.01, 3.968, 6.275], [1.978, 3.952, 7.712], [1.997, 5.939, 9.068], [0.007, 5.938, 10.45], [3.936, 7.916, 0.641], [5.953, 0.001, 2.04], [5.919, 1.976, 3.476], [3.951, 1.975, 4.851], [3.951, 0.031, 6.26], [5.963, 7.889, 7.662], [5.975, 1.968, 9.083], [3.925, 1.967, 10.422], [3.96, 3.958, 0.616], [5.96, 3.958, 2.039], [5.94, 5.939, 3.462], [3.943, 5.939, 4.858], [3.946, 3.926, 6.255], [5.935, 3.98, 7.688], [5.919, 5.945, 9.075], [3.952, 5.945, 10.398], [0.034, 0.024, 11.828], [1.954, -0.002, 13.211], [2.001, 1.949, 14.621], [-0.002, 1.969, 16.046], [0.008, 3.931, 11.809], [1.954, 3.958, 13.21], [1.959, 5.964, 14.609], [-0.004, 5.943, 16.062], [3.923, 7.88, 11.825], [5.962, 0.005, 13.189], [5.911, 1.972, 14.634], [3.956, 1.969, 16.03], [3.951, 3.988, 11.794], [5.96, 3.95, 13.195], [5.954, 5.94, 14.608], [3.961, 5.945, 16.016], [-0.004, 0.003, 17.439], [1.991, -0.0, 18.739], [1.993, 2.008, 20.027], [0.022, 1.999, 21.341], [0.113, 0.026, 22.629], [1.948, 0.024, 24.092], [1.972, 1.986, 25.487], [0.019, 2.004, 26.871], [-0.007, 3.953, 17.409], [1.991, 3.955, 18.683], [1.987, 5.903, 20.038], [0.021, 5.911, 21.385], [0.004, 3.924, 22.735], [1.954, 3.938, 24.1], [1.861, 5.935, 25.38], [0.03, 5.911, 26.864], [3.959, 0.019, 17.391], [5.922, 0.001, 18.748], [5.919, 1.981, 20.073], [3.932, 1.999, 21.406], [3.836, 7.913, 22.685], [5.954, 0.022, 24.106], [5.935, 2.097, 25.595], [3.934, 2.01, 26.886], [3.963, 3.937, 17.361], [5.921, 3.954, 18.731], [5.924, 5.931, 20.081], [3.933, 5.912, 21.407], [3.952, 3.955, 22.787], [5.96, 3.927, 24.107], [6.062, 5.808, 25.487], [3.935, 5.916, 26.872], [0.003, 0.005, 28.183], [1.953, 0.025, 29.572], [1.941, 1.968, 30.946], [0.0, 1.969, 32.306], [0.033, 3.954, 28.233], [1.952, 3.936, 29.63], [1.969, 5.949, 30.904], [0.002, 5.947, 32.262], [3.958, 0.121, 28.295], [5.965, 0.024, 29.567], [5.977, 1.972, 30.933], [3.96, 1.971, 32.207], [3.932, 3.845, 28.35], [5.966, 3.937, 29.587], [5.948, 5.945, 30.893], [3.958, 5.946, 32.204]]}, "run_times": ["r²SCAN+rVV10 relaxation of a strained layer in VASP, 2 runs (32 atoms): 1,118 to 1,520 s each on 16 vCPUs (AMD EPYC, Intel Xeon).", "r²SCAN and HSE06 levels of a strained layer in VASP, 2 runs (32 atoms): 625 to 3,483 s each on 16 vCPUs (AMD EPYC).", "r²SCAN levels of a strained layer, without and with spin–orbit coupling, in VASP, 2 runs (32 atoms): 264 to 913 s each on 16 vCPUs (Intel Xeon).", "r²SCAN relaxation of the superlattice in VASP (96 atoms): 1,914 s on 60 vCPUs (Intel Xeon)."]}